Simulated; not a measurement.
{"formula": "In3Ga2Sn3", "space_group": "P-1", "property": "optical response and colour of a metal", "method": {"name": "r²SCAN", "program": "dft", "known_error": "In our tests on 21 metals, its reflectance near 633 nm missed the measured one by 4 percentage points in the median, but by 19 to 28 in copper, TiN and AuAl₂, and in an earlier test by 38 in VN."}, "notes": ["The spectrum is that of independent particles, without local fields or spin–orbit coupling. The free electrons' damping isn't calculated, but taken as 0.1 eV. The transitions between bands are smeared by 0.1 eV, and their lifetimes, which would smooth peaks and dips, are left out.", "A reflectance is a flat surface's at normal incidence, and the colour is that of its mirror reflection in daylight. They and ε are means over polarisations. The film is free-standing and has that mean ε, and the sunlight is AM1.5G. The sphere is far smaller than the wavelength, and a value for a range is a mean over photon energy.", "The lowest plasmon is taken as the first energy at which ε₁ rises through zero with an ε₂ under 2, or under 5 if that zero is sharp. The strongest peak of energy loss can lie far higher. Over 8 eV ε₁ often grazes zero, so the plasmon can be many eV wide, and another zero could have counted. Its energy hasn't been tested against measurement.", "The remaining notes are on the crystal's structure and ground state.", "r²SCAN puts grey tin, the reference for Sn, about 0.1 eV per atom too far below white tin, the metal (against the real difference in Mehl et al., arXiv:2010.07168). So a metal's formation energy can be about 0.1 eV too high for each Sn atom, as our fit to measured intermetallics also finds, with a wide scatter. That changes its energy above the hull only where elemental Sn is a competing phase."], "caution": "The crystal's structure or ground state is in some doubt; see the notes after the results.", "structure": {"cell": {"a": 4.257, "b": 4.364, "c": 11.144, "alpha": 94.75, "beta": 93.49, "gamma": 93.84}, "sites": [["In", "1a", 0, 0, 0], ["In", "2i", 0.0915, 0.5868, 0.2277], ["Ga", "2i", 0.2141, 0.3033, 0.5043], ["Sn", "1e", 0.5, 0.5, 0], ["Sn", "2i", 0.3759, 0.8907, 0.6758]], "relaxed_in": "r²SCAN", "starting_structure": "a calculated one from the Alexandria database"}, "values": {"unscreened_plasma_energy_of_free_electrons_eV": 6.71, "least_unscreened_plasma_energy_over_polarisations_eV": 5.78, "polarisation_of_plasmon_and_onset": "in the direction in which the crystal conducts best", "lowest_plasmon_eV": 12.45, "interband_onset_eV": null, "reflectance_percent": {"450 nm": 82, "550 nm": 82, "633 nm": 82, "650 nm": 82}, "permittivity_at_633_nm": {"ε1": -35, "ε2": 30}, "interband_ε2": {"0.5 eV": 137, "0.75 eV": 112, "1 eV": 88, "1.25 eV": 65, "1.5 eV": 49, "2 eV": 28, "3 eV": 9.9, "5 eV": 2.0}, "plasmonic_quality_−ε1/ε2_at_633_nm": 1.2, "colour_CIELAB": {"L*": 93, "a*": 0, "b*": 0, "C*": 0}, "sunlight_absorbed_by_an_opaque_piece_percent": 18, "daylight_through_a_10_nm_film_percent": 11, "width_of_hyperbolic_range_eV": 0.0, "absorption_of_a_small_sphere_in_water_um2_per_um3": {"400 to 700 nm": 5.9, "700 to 1350 nm": 1.6}, "mean_interband_ε2_from_800_to_2500_nm": 88}, "ground_state": {"method": "r²SCAN", "program": "dft", "energy_above_hull_meV_per_atom": 118, "magnetic_order": "none"}, "notes_on_the_results": {"notes": ["The free electrons' plasma energy is 6.71 eV (7.6 at 32° from a, 6.6 at 37° from b and 5.8 at 23° from c). The plasmon is given for light polarised in the direction in which the crystal conducts best. With the transitions between bands, the lowest plasmon lies at 12.45 eV, where that polarisation's ε₁ rises through zero and ε₂, with the free electrons' part, is 0.15.", "For light polarised in the direction in which the crystal conducts best, the ε₂ of the transitions between bands is already over 1 at 0.3 eV, the lowest energy that is looked at, so no onset is given. A clear window, in which it stays under 1 just above the plasmon, is looked for only where the plasmon lies under 5 eV.", "At 633 nm, depending on the polarisation, the reflectance runs from 80 to 84%, a contrast of 5 points by the unrounded values.", "The absorption of a small sphere of it in water has no strong, clear peak between 0.5 and 5 eV, but rises to 84 μm² per μm³ by 5 eV. The sphere's plasmon needs ε₁ near −3.5 and a small ε₂.", "The remaining notes are on the crystal's structure and ground state.", "The crystal's relaxation moved far from the starting structure.", "Started from a learned potential's guess instead, DFT relaxes the crystal into another form, with space group P-1 and 24.95 Å³ per atom, which is 28 meV per atom lower, and which the energy above the hull doesn't count."]}, "run_times": {"this_property": ["r²SCAN single point with independent-particle optics (8 atoms, 300 k-points, 75-point k-mesh for the optics, 114 bands, k·p interpolation between the k-points): 67 s on 16 vCPUs (Intel Xeon)."]}}